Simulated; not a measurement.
{"formula": "CsBiMo2O8", "space_group": "P-3", "property": "band gap", "method": {"name": "HSE06, without phonons or spin–orbit coupling, but for the values that name the coupling", "program": "dft"}, "notes": ["HSE06's band edges were sought on its k-mesh, at points where the ground state's bands lie at or near their edges, and where its own levels pointed to a narrower gap. So a place that symmetry doesn't fix is usually taken from those bands, and is only rough.", "The change that spin–orbit coupling makes to the gap is from HSE06 made self-consistent with it.", "Coordinates of k are in the reciprocal axes of the conventional cell."], "values": {"band_gap_eV": 4.73, "gap_type": "indirect", "valence_top_at": "near k = (0.67, −0.33, 0.33)", "conduction_bottom_at": "L", "least_direct_gap_eV": 4.79, "least_direct_gap_at": "near k = (0.67, −0.33, 0.42)", "band_gap_with_spin_orbit_eV": 4.14, "gap_type_with_spin_orbit": "direct, or nearly so", "least_direct_gap_with_spin_orbit_eV": 4.14}, "structure": {"cell": {"a": 6.028, "c": 8.326}, "sites": [["Cs", "1a", 0, 0, 0], ["Bi", "1b", 0, 0, 0.5], ["Mo", "2d", "1/3", "2/3", 0.2584], ["O", "2d", "1/3", "2/3", 0.0518], ["O", "6g", 0.1354, 0.3454, 0.3261]], "relaxed_in": "r²SCAN", "starting_structure": "a calculated one from the Alexandria database"}, "ground_state": {"method": "r²SCAN", "program": "dft", "energy_above_hull_meV_per_atom": 29, "band_gap_eV": 3.92, "band_gap_with_spin_orbit_eV": 3.4, "magnetic_order": "none"}, "notes_on_the_results": {"notes": ["The remaining notes are on the crystal's structure and ground state.", "The crystal lies 29 meV per atom above another structure of this formula, one from the Materials Project in space group Pccm."], "on_the_method": {"known_error": "In our tests on 35 oxides of early transition metals to which it gave over 4 eV, HSE06's gap was always wider than the measured one, mostly an edge of absorption, by 1.0 eV on average."}}, "run_times": {"this_property": ["HSE06 single point with band energies, 2 runs (12 atoms, 18 k-points): 13 s (bands at 3 k-points) and 22 s (bands at 4 k-points) on 16 vCPUs (Intel Xeon).", "HSE06+SOC single point with band energies (12 atoms, 18 k-points, bands at 3 k-points): 2.5 min on 16 vCPUs (Intel Xeon).", "Together these used 49 vCPU-minutes."]}}